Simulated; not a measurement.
{"formula": "K2Mg(SO4)2·6H2O", "space_group": "P2_1/c", "property": "infrared spectrum", "method": {"name": "r²SCAN, from the harmonic vibrations at Γ and the Born charges", "program": "dft", "known_error": "In our tests of r²SCAN on 200 measured infrared and Raman lines of 41 crystals, half of the frequencies were within 1.6% and nine in ten within 7%, soft ones worst, but no intensity was compared with a measurement."}, "notes": ["By symmetry, the optical modes are 45Ag + 45Bg, seen in Raman spectra alone; and 47Au + 46Bu, seen in infrared spectra alone.", "Only a few kinds of bond are examined in naming a mode's motion, so it may also stretch others.", "The lines are at their harmonic, transverse frequencies. Stability away from Γ wasn't calculated. Intensities are areas, averaged over directions and for a mole of the formula as it's written. A relative one has the largest as 100, and is null where symmetry forbids the line. Brackets give the direction of the field that is absorbed. Only the main shares of the kinetic energy are given.", "Harmonic stretches of bonds to H lie several per cent above the real ones.", "The remaining notes are on the crystal's structure and ground state.", "The gap in r²SCAN is typically 20 to 30% too narrow, by our tests."], "values": {"infrared_active_lines": 93, "strongest_line_cm-1": 3298, "its_intensity_km_per_mol": 3734, "total_intensity_km_per_mol": 27708, "highest_polar_longitudinal_frequency_cm-1": 3528, "lines": [{"frequency_cm-1": 46, "symmetry": "Ag", "relative_intensity": null, "raman_active": true, "kinetic_energy": "O 49%, K 35%"}, {"frequency_cm-1": 46, "symmetry": "Au (∥ b)", "relative_intensity": 0, "raman_active": false, "kinetic_energy": "O 61%, S 16%"}, {"frequency_cm-1": 53, "symmetry": "Bg", "relative_intensity": null, "raman_active": true, "kinetic_energy": "O 69%, K 26%", "motion": "turns SO₄ groups"}, {"frequency_cm-1": 54, "symmetry": "Au (∥ b)", "relative_intensity": 0, "raman_active": false, "kinetic_energy": "O 67%"}, {"frequency_cm-1": 58, "symmetry": "Bu (⊥ b)", "relative_intensity": 0, "raman_active": false, "kinetic_energy": "O 65%, S 17%"}, {"frequency_cm-1": 67, "symmetry": "Ag", "relative_intensity": null, "raman_active": true, "kinetic_energy": "O 45%, K 34%, S 19%"}, {"frequency_cm-1": 68, "symmetry": "Ag", "relative_intensity": null, "raman_active": true, "kinetic_energy": "O 67%, K 29%", "motion": "turns SO₄ groups"}, {"frequency_cm-1": 78, "symmetry": "Bu (⊥ b)", "relative_intensity": 0, "raman_active": false, "kinetic_energy": "K 47%, O 46%"}, {"frequency_cm-1": 78, "symmetry": "Bg", "relative_intensity": null, "raman_active": true, "kinetic_energy": "O 48%, K 30%, S 20%", "motion": "shifts SO₄ groups"}, {"frequency_cm-1": 83, "symmetry": "Au (∥ b)", "relative_intensity": 0, "raman_active": false, "kinetic_energy": "O 75%, K 19%", "motion": "turns SO₄ groups"}, {"frequency_cm-1": 88, "symmetry": "Ag", "relative_intensity": null, "raman_active": true, "kinetic_energy": "O 50%, K 36%"}, {"frequency_cm-1": 88, "symmetry": "Bg", "relative_intensity": null, "raman_active": true, "kinetic_energy": "O 69%, K 25%"}, {"frequency_cm-1": 91, "symmetry": "Au (∥ b)", "relative_intensity": 1, "raman_active": false, "kinetic_energy": "O 48%, K 46%"}, {"frequency_cm-1": 95, "symmetry": "Bg", "relative_intensity": null, "raman_active": true, "kinetic_energy": "O 43%, K 41%"}, {"frequency_cm-1": 103, "symmetry": "Bu (⊥ b)", "relative_intensity": 0, "raman_active": false, "kinetic_energy": "O 55%, K 25%"}, {"frequency_cm-1": 105, "symmetry": "Au (∥ b)", "relative_intensity": 0, "raman_active": false, "kinetic_energy": "O 52%, K 28%"}, {"frequency_cm-1": 106, "symmetry": "Bg", "relative_intensity": null, "raman_active": true, "kinetic_energy": "O 60%, S 22%, K 16%", "motion": "shifts SO₄ groups"}, {"frequency_cm-1": 112, "symmetry": "Bu (⊥ b)", "relative_intensity": 0, "raman_active": false, "kinetic_energy": "O 63%, K 30%"}, {"frequency_cm-1": 114, "symmetry": "Au (∥ b)", "relative_intensity": 0, "raman_active": false, "kinetic_energy": "K 58%, O 33%"}, {"frequency_cm-1": 118, "symmetry": "Bg", "relative_intensity": null, "raman_active": true, "kinetic_energy": "K 51%, O 39%"}, {"frequency_cm-1": 119, "symmetry": "Ag", "relative_intensity": null, "raman_active": true, "kinetic_energy": "K 47%, O 43%"}, {"frequency_cm-1": 119, "symmetry": "Bu (⊥ b)", "relative_intensity": 2, "raman_active": false, "kinetic_energy": "K 65%, O 28%"}, {"frequency_cm-1": 122, "symmetry": "Ag", "relative_intensity": null, "raman_active": true, "kinetic_energy": "K 58%, O 31%"}, {"frequency_cm-1": 122, "symmetry": "Au (∥ b)", "relative_intensity": 0, "raman_active": false, "kinetic_energy": "O 46%, K 44%"}, {"frequency_cm-1": 123, "symmetry": "Bg", "relative_intensity": null, "raman_active": true, "kinetic_energy": "K 54%, O 43%"}, {"frequency_cm-1": 126, "symmetry": "Ag", "relative_intensity": null, "raman_active": true, "kinetic_energy": "O 68%, K 21%"}, {"frequency_cm-1": 127, "symmetry": "Au (∥ b)", "relative_intensity": 0, "raman_active": false, "kinetic_energy": "K 45%, O 42%"}, {"frequency_cm-1": 127, "symmetry": "Bu (⊥ b)", "relative_intensity": 0, "raman_active": false, "kinetic_energy": "O 76%, K 17%"}, {"frequency_cm-1": 133, "symmetry": "Bu (⊥ b)", "relative_intensity": 0, "raman_active": false, "kinetic_energy": "O 61%, K 30%"}, {"frequency_cm-1": 135, "symmetry": "Ag", "relative_intensity": null, "raman_active": true, "kinetic_energy": "O 92%"}, {"frequency_cm-1": 135, "symmetry": "Bg", "relative_intensity": null, "raman_active": true, "kinetic_energy": "O 88%", "motion": "shifts H₂O groups"}, {"frequency_cm-1": 140, "symmetry": "Ag", "relative_intensity": null, "raman_active": true, "kinetic_energy": "O 77%"}, {"frequency_cm-1": 147, "symmetry": "Bu (⊥ b)", "relative_intensity": 2, "raman_active": false, "kinetic_energy": "O 56%, K 24%"}, {"frequency_cm-1": 150, "symmetry": "Bg", "relative_intensity": null, "raman_active": true, "kinetic_energy": "O 58%, K 31%"}, {"frequency_cm-1": 153, "symmetry": "Au (∥ b)", "relative_intensity": 1, "raman_active": false, "kinetic_energy": "O 79%"}, {"frequency_cm-1": 153, "symmetry": "Ag", "relative_intensity": null, "raman_active": true, "kinetic_energy": "O 76%, K 17%"}, {"frequency_cm-1": 163, "symmetry": "Bu (⊥ b)", "relative_intensity": 2, "raman_active": false, "kinetic_energy": "O 74%"}, {"frequency_cm-1": 163, "symmetry": "Bg", "relative_intensity": null, "raman_active": true, "kinetic_energy": "O 83%", "motion": "shifts H₂O groups"}, {"frequency_cm-1": 165, "symmetry": "Au (∥ b)", "relative_intensity": 0, "raman_active": false, "kinetic_energy": "O 81%"}, {"frequency_cm-1": 176, "symmetry": "Bg", "relative_intensity": null, "raman_active": true, "kinetic_energy": "O 83%", "motion": "shifts H₂O groups"}, {"frequency_cm-1": 182, "symmetry": "Bu (⊥ b)", "relative_intensity": 2, "raman_active": false, "kinetic_energy": "O 73%"}, {"frequency_cm-1": 183, "symmetry": "Au (∥ b)", "relative_intensity": 0, "raman_active": false, "kinetic_energy": "O 85%", "motion": "shifts H₂O groups"}, {"frequency_cm-1": 184, "symmetry": "Au (∥ b)", "relative_intensity": 1, "raman_active": false, "kinetic_energy": "O 64%, Mg 23%"}, {"frequency_cm-1": 185, "symmetry": "Bu (⊥ b)", "relative_intensity": 0, "raman_active": false, "kinetic_energy": "O 76%", "motion": "shifts H₂O groups"}, {"frequency_cm-1": 188, "symmetry": "Ag", "relative_intensity": null, "raman_active": true, "kinetic_energy": "O 88%"}, {"frequency_cm-1": 190, "symmetry": "Bg", "relative_intensity": null, "raman_active": true, "kinetic_energy": "O 90%", "motion": "shifts H₂O groups"}, {"frequency_cm-1": 199, "symmetry": "Ag", "relative_intensity": null, "raman_active": true, "kinetic_energy": "O 90%", "motion": "shifts H₂O groups"}, {"frequency_cm-1": 200, "symmetry": "Au (∥ b)", "relative_intensity": 3, "raman_active": false, "kinetic_energy": "O 70%, Mg 19%"}, {"frequency_cm-1": 205, "symmetry": "Bu (⊥ b)", "relative_intensity": 0, "raman_active": false, "kinetic_energy": "O 74%, Mg 16%", "motion": "shifts H₂O groups"}, {"frequency_cm-1": 211, "symmetry": "Bu (⊥ b)", "relative_intensity": 2, "raman_active": false, "kinetic_energy": "O 83%", "motion": "shifts H₂O groups"}, {"frequency_cm-1": 220, "symmetry": "Au (∥ b)", "relative_intensity": 0, "raman_active": false, "kinetic_energy": "O 81%"}, {"frequency_cm-1": 236, "symmetry": "Ag", "relative_intensity": null, "raman_active": true, "kinetic_energy": "O 87%", "motion": "shifts H₂O groups"}, {"frequency_cm-1": 238, "symmetry": "Bg", "relative_intensity": null, "raman_active": true, "kinetic_energy": "O 87%", "motion": "shifts H₂O groups"}, {"frequency_cm-1": 248, "symmetry": "Au (∥ b)", "relative_intensity": 0, "raman_active": false, "kinetic_energy": "O 71%, Mg 16%", "motion": "shifts H₂O groups"}, {"frequency_cm-1": 255, "symmetry": "Ag", "relative_intensity": null, "raman_active": true, "kinetic_energy": "O 88%", "motion": "shifts H₂O groups"}, {"frequency_cm-1": 257, "symmetry": "Bu (⊥ b)", "relative_intensity": 0, "raman_active": false, "kinetic_energy": "O 75%", "motion": "shifts H₂O groups"}, {"frequency_cm-1": 259, "symmetry": "Bu (⊥ b)", "relative_intensity": 0, "raman_active": false, "kinetic_energy": "O 78%", "motion": "shifts H₂O groups"}, {"frequency_cm-1": 273, "symmetry": "Au (∥ b)", "relative_intensity": 0, "raman_active": false, "kinetic_energy": "O 85%", "motion": "shifts H₂O groups"}, {"frequency_cm-1": 273, "symmetry": "Bg", "relative_intensity": null, "raman_active": true, "kinetic_energy": "O 91%", "motion": "shifts H₂O groups"}, {"frequency_cm-1": 275, "symmetry": "Bu (⊥ b)", "relative_intensity": 3, "raman_active": false, "kinetic_energy": "O 85%", "motion": "shifts H₂O groups"}, {"frequency_cm-1": 280, "symmetry": "Au (∥ b)", "relative_intensity": 0, "raman_active": false, "kinetic_energy": "O 83%", "motion": "shifts H₂O groups"}, {"frequency_cm-1": 281, "symmetry": "Ag", "relative_intensity": null, "raman_active": true, "kinetic_energy": "O 90%", "motion": "shifts H₂O groups"}, {"frequency_cm-1": 288, "symmetry": "Bg", "relative_intensity": null, "raman_active": true, "kinetic_energy": "O 86%", "motion": "shifts H₂O groups"}, {"frequency_cm-1": 312, "symmetry": "Ag", "relative_intensity": null, "raman_active": true, "kinetic_energy": "O 90%", "motion": "shifts H₂O groups"}, {"frequency_cm-1": 313, "symmetry": "Bg", "relative_intensity": null, "raman_active": true, "kinetic_energy": "O 88%", "motion": "shifts H₂O groups"}, {"frequency_cm-1": 330, "symmetry": "Ag", "relative_intensity": null, "raman_active": true, "kinetic_energy": "O 92%", "motion": "shifts H₂O groups"}, {"frequency_cm-1": 332, "symmetry": "Bg", "relative_intensity": null, "raman_active": true, "kinetic_energy": "O 92%", "motion": "shifts H₂O groups"}, {"frequency_cm-1": 390, "symmetry": "Bg", "relative_intensity": null, "raman_active": true, "kinetic_energy": "O 92%", "motion": "shifts H₂O groups"}, {"frequency_cm-1": 393, "symmetry": "Ag", "relative_intensity": null, "raman_active": true, "kinetic_energy": "O 91%", "motion": "shifts H₂O groups"}, {"frequency_cm-1": 400, "symmetry": "Au (∥ b)", "relative_intensity": 3, "raman_active": false, "kinetic_energy": "O 49%, Mg 47%", "motion": "stretches Mg–O"}, {"frequency_cm-1": 407, "symmetry": "Bu (⊥ b)", "relative_intensity": 2, "raman_active": false, "kinetic_energy": "Mg 48%, O 46%", "motion": "stretches Mg–O"}, {"frequency_cm-1": 422, "symmetry": "Bu (⊥ b)", "relative_intensity": 2, "raman_active": false, "kinetic_energy": "O 48%, Mg 47%", "motion": "stretches Mg–O"}, {"frequency_cm-1": 423, "symmetry": "Au (∥ b)", "relative_intensity": 0, "raman_active": false, "kinetic_energy": "O 48%, Mg 46%", "motion": "stretches Mg–O"}, {"frequency_cm-1": 437, "symmetry": "Au (∥ b)", "relative_intensity": 0, "raman_active": false, "kinetic_energy": "O 94%", "motion": "bends SO₄ groups"}, {"frequency_cm-1": 437, "symmetry": "Bu (⊥ b)", "relative_intensity": 0, "raman_active": false, "kinetic_energy": "O 96%", "motion": "bends SO₄ groups"}, {"frequency_cm-1": 441, "symmetry": "Bg", "relative_intensity": null, "raman_active": true, "kinetic_energy": "O 98%", "motion": "bends SO₄ groups"}, {"frequency_cm-1": 442, "symmetry": "Ag", "relative_intensity": null, "raman_active": true, "kinetic_energy": "O 98%", "motion": "bends SO₄ groups"}, {"frequency_cm-1": 457, "symmetry": "Bu (⊥ b)", "relative_intensity": 0, "raman_active": false, "kinetic_energy": "O 94%", "motion": "bends SO₄ groups"}, {"frequency_cm-1": 458, "symmetry": "Au (∥ b)", "relative_intensity": 0, "raman_active": false, "kinetic_energy": "O 87%", "motion": "bends SO₄ groups"}, {"frequency_cm-1": 459, "symmetry": "Ag", "relative_intensity": null, "raman_active": true, "kinetic_energy": "O 98%", "motion": "bends SO₄ groups"}, {"frequency_cm-1": 471, "symmetry": "Bg", "relative_intensity": null, "raman_active": true, "kinetic_energy": "O 97%", "motion": "bends SO₄ groups"}, {"frequency_cm-1": 497, "symmetry": "Bu (⊥ b)", "relative_intensity": 4, "raman_active": false, "kinetic_energy": "Mg 47%, O 43%", "motion": "stretches Mg–O"}, {"frequency_cm-1": 502, "symmetry": "Au (∥ b)", "relative_intensity": 0, "raman_active": false, "kinetic_energy": "O 47%, Mg 43%", "motion": "stretches Mg–O"}, {"frequency_cm-1": 573, "symmetry": "Bu (⊥ b)", "relative_intensity": 5, "raman_active": false, "kinetic_energy": "H 50%, O 36%"}, {"frequency_cm-1": 581, "symmetry": "Au (∥ b)", "relative_intensity": 0, "raman_active": false, "kinetic_energy": "O 44%, H 42%"}, {"frequency_cm-1": 587, "symmetry": "Ag", "relative_intensity": null, "raman_active": true, "kinetic_energy": "O 64%, S 21%, H 16%", "motion": "bends SO₄ groups"}, {"frequency_cm-1": 595, "symmetry": "Bg", "relative_intensity": null, "raman_active": true, "kinetic_energy": "O 65%, S 18%, H 17%", "motion": "bends SO₄ groups"}, {"frequency_cm-1": 604, "symmetry": "Bu (⊥ b)", "relative_intensity": 4, "raman_active": false, "kinetic_energy": "O 69%, S 17%", "motion": "bends SO₄ groups"}, {"frequency_cm-1": 604, "symmetry": "Au (∥ b)", "relative_intensity": 0, "raman_active": false, "kinetic_energy": "O 71%, S 20%", "motion": "bends SO₄ groups"}, {"frequency_cm-1": 607, "symmetry": "Bg", "relative_intensity": null, "raman_active": true, "kinetic_energy": "O 70%, S 20%", "motion": "bends SO₄ groups"}, {"frequency_cm-1": 608, "symmetry": "Ag", "relative_intensity": null, "raman_active": true, "kinetic_energy": "O 70%, S 19%", "motion": "bends SO₄ groups"}, {"frequency_cm-1": 609, "symmetry": "Au (∥ b)", "relative_intensity": 1, "raman_active": false, "kinetic_energy": "O 55%, H 31%", "motion": "bends SO₄ groups"}, {"frequency_cm-1": 609, "symmetry": "Bu (⊥ b)", "relative_intensity": 2, "raman_active": false, "kinetic_energy": "O 64%, H 18%, S 17%", "motion": "bends SO₄ groups"}, {"frequency_cm-1": 610, "symmetry": "Bg", "relative_intensity": null, "raman_active": true, "kinetic_energy": "H 54%, O 39%", "motion": "turns H₂O groups"}, {"frequency_cm-1": 613, "symmetry": "Ag", "relative_intensity": null, "raman_active": true, "kinetic_energy": "H 60%, O 34%", "motion": "turns H₂O groups"}, {"frequency_cm-1": 619, "symmetry": "Au (∥ b)", "relative_intensity": 0, "raman_active": false, "kinetic_energy": "H 47%, O 41%"}, {"frequency_cm-1": 624, "symmetry": "Bu (⊥ b)", "relative_intensity": 10, "raman_active": false, "kinetic_energy": "O 46%, H 40%", "motion": "bends SO₄ groups"}, {"frequency_cm-1": 625, "symmetry": "Ag", "relative_intensity": null, "raman_active": true, "kinetic_energy": "O 55%, H 31%", "motion": "bends SO₄ groups"}, {"frequency_cm-1": 625, "symmetry": "Bg", "relative_intensity": null, "raman_active": true, "kinetic_energy": "O 53%, H 34%", "motion": "bends SO₄ groups"}, {"frequency_cm-1": 640, "symmetry": "Au (∥ b)", "relative_intensity": 6, "raman_active": false, "kinetic_energy": "H 65%, O 29%", "motion": "turns H₂O groups"}, {"frequency_cm-1": 652, "symmetry": "Bu (⊥ b)", "relative_intensity": 0, "raman_active": false, "kinetic_energy": "H 72%, O 23%", "motion": "turns H₂O groups"}, {"frequency_cm-1": 657, "symmetry": "Ag", "relative_intensity": null, "raman_active": true, "kinetic_energy": "H 89%", "motion": "turns H₂O groups"}, {"frequency_cm-1": 664, "symmetry": "Au (∥ b)", "relative_intensity": 6, "raman_active": false, "kinetic_energy": "H 91%", "motion": "turns H₂O groups"}, {"frequency_cm-1": 664, "symmetry": "Bg", "relative_intensity": null, "raman_active": true, "kinetic_energy": "H 90%", "motion": "turns H₂O groups"}, {"frequency_cm-1": 669, "symmetry": "Bg", "relative_intensity": null, "raman_active": true, "kinetic_energy": "H 92%", "motion": "turns H₂O groups"}, {"frequency_cm-1": 669, "symmetry": "Ag", "relative_intensity": null, "raman_active": true, "kinetic_energy": "H 90%", "motion": "turns H₂O groups"}, {"frequency_cm-1": 675, "symmetry": "Bu (⊥ b)", "relative_intensity": 5, "raman_active": false, "kinetic_energy": "H 93%", "motion": "turns H₂O groups"}, {"frequency_cm-1": 743, "symmetry": "Bu (⊥ b)", "relative_intensity": 5, "raman_active": false, "kinetic_energy": "H 93%", "motion": "turns H₂O groups"}, {"frequency_cm-1": 754, "symmetry": "Ag", "relative_intensity": null, "raman_active": true, "kinetic_energy": "H 92%", "motion": "turns H₂O groups"}, {"frequency_cm-1": 763, "symmetry": "Au (∥ b)", "relative_intensity": 5, "raman_active": false, "kinetic_energy": "H 93%", "motion": "turns H₂O groups"}, {"frequency_cm-1": 765, "symmetry": "Bg", "relative_intensity": null, "raman_active": true, "kinetic_energy": "H 90%", "motion": "turns H₂O groups"}, {"frequency_cm-1": 789, "symmetry": "Bu (⊥ b)", "relative_intensity": 7, "raman_active": false, "kinetic_energy": "H 93%", "motion": "turns H₂O groups"}, {"frequency_cm-1": 794, "symmetry": "Au (∥ b)", "relative_intensity": 6, "raman_active": false, "kinetic_energy": "H 92%", "motion": "turns H₂O groups"}, {"frequency_cm-1": 795, "symmetry": "Bg", "relative_intensity": null, "raman_active": true, "kinetic_energy": "H 96%", "motion": "turns H₂O groups"}, {"frequency_cm-1": 797, "symmetry": "Bg", "relative_intensity": null, "raman_active": true, "kinetic_energy": "H 93%", "motion": "turns H₂O groups"}, {"frequency_cm-1": 797, "symmetry": "Ag", "relative_intensity": null, "raman_active": true, "kinetic_energy": "H 91%", "motion": "turns H₂O groups"}, {"frequency_cm-1": 799, "symmetry": "Au (∥ b)", "relative_intensity": 1, "raman_active": false, "kinetic_energy": "H 94%", "motion": "turns H₂O groups"}, {"frequency_cm-1": 801, "symmetry": "Ag", "relative_intensity": null, "raman_active": true, "kinetic_energy": "H 96%", "motion": "turns H₂O groups"}, {"frequency_cm-1": 832, "symmetry": "Bu (⊥ b)", "relative_intensity": 8, "raman_active": false, "kinetic_energy": "H 90%", "motion": "turns H₂O groups"}, {"frequency_cm-1": 851, "symmetry": "Bg", "relative_intensity": null, "raman_active": true, "kinetic_energy": "H 92%", "motion": "turns H₂O groups"}, {"frequency_cm-1": 860, "symmetry": "Ag", "relative_intensity": null, "raman_active": true, "kinetic_energy": "H 94%", "motion": "turns H₂O groups"}, {"frequency_cm-1": 863, "symmetry": "Bu (⊥ b)", "relative_intensity": 3, "raman_active": false, "kinetic_energy": "H 93%", "motion": "turns H₂O groups"}, {"frequency_cm-1": 863, "symmetry": "Au (∥ b)", "relative_intensity": 3, "raman_active": false, "kinetic_energy": "H 92%", "motion": "turns H₂O groups"}, {"frequency_cm-1": 890, "symmetry": "Ag", "relative_intensity": null, "raman_active": true, "kinetic_energy": "H 96%", "motion": "turns H₂O groups"}, {"frequency_cm-1": 903, "symmetry": "Au (∥ b)", "relative_intensity": 0, "raman_active": false, "kinetic_energy": "H 95%", "motion": "turns H₂O groups"}, {"frequency_cm-1": 905, "symmetry": "Bu (⊥ b)", "relative_intensity": 5, "raman_active": false, "kinetic_energy": "H 93%", "motion": "turns H₂O groups"}, {"frequency_cm-1": 910, "symmetry": "Bg", "relative_intensity": null, "raman_active": true, "kinetic_energy": "H 96%", "motion": "turns H₂O groups"}, {"frequency_cm-1": 920, "symmetry": "Ag", "relative_intensity": null, "raman_active": true, "kinetic_energy": "H 95%", "motion": "turns H₂O groups"}, {"frequency_cm-1": 921, "symmetry": "Bg", "relative_intensity": null, "raman_active": true, "kinetic_energy": "H 93%", "motion": "turns H₂O groups"}, {"frequency_cm-1": 926, "symmetry": "Bu (⊥ b)", "relative_intensity": 2, "raman_active": false, "kinetic_energy": "H 94%", "motion": "turns H₂O groups"}, {"frequency_cm-1": 926, "symmetry": "Au (∥ b)", "relative_intensity": 0, "raman_active": false, "kinetic_energy": "H 93%", "motion": "turns H₂O groups"}, {"frequency_cm-1": 976, "symmetry": "Bu (⊥ b)", "relative_intensity": 1, "raman_active": false, "kinetic_energy": "O 98%", "motion": "stretches S–O symmetrically"}, {"frequency_cm-1": 976, "symmetry": "Au (∥ b)", "relative_intensity": 0, "raman_active": false, "kinetic_energy": "O 98%", "motion": "stretches S–O symmetrically"}, {"frequency_cm-1": 977, "symmetry": "Ag", "relative_intensity": null, "raman_active": true, "kinetic_energy": "O 98%", "motion": "stretches S–O symmetrically"}, {"frequency_cm-1": 978, "symmetry": "Bg", "relative_intensity": null, "raman_active": true, "kinetic_energy": "O 98%", "motion": "stretches S–O symmetrically"}, {"frequency_cm-1": 1075, "symmetry": "Bg", "relative_intensity": null, "raman_active": true, "kinetic_energy": "O 54%, S 45%", "motion": "stretches S–O antisymmetrically"}, {"frequency_cm-1": 1077, "symmetry": "Au (∥ b)", "relative_intensity": 0, "raman_active": false, "kinetic_energy": "O 54%, S 45%", "motion": "stretches S–O antisymmetrically"}, {"frequency_cm-1": 1080, "symmetry": "Ag", "relative_intensity": null, "raman_active": true, "kinetic_energy": "O 54%, S 45%", "motion": "stretches S–O antisymmetrically"}, {"frequency_cm-1": 1081, "symmetry": "Bu (⊥ b)", "relative_intensity": 48, "raman_active": false, "kinetic_energy": "O 54%, S 44%", "motion": "stretches S–O antisymmetrically"}, {"frequency_cm-1": 1082, "symmetry": "Ag", "relative_intensity": null, "raman_active": true, "kinetic_energy": "O 54%, S 45%", "motion": "stretches S–O antisymmetrically"}, {"frequency_cm-1": 1099, "symmetry": "Au (∥ b)", "relative_intensity": 37, "raman_active": false, "kinetic_energy": "O 53%, S 45%", "motion": "stretches S–O antisymmetrically"}, {"frequency_cm-1": 1102, "symmetry": "Bu (⊥ b)", "relative_intensity": 6, "raman_active": false, "kinetic_energy": "O 53%, S 45%", "motion": "stretches S–O antisymmetrically"}, {"frequency_cm-1": 1110, "symmetry": "Bg", "relative_intensity": null, "raman_active": true, "kinetic_energy": "O 53%, S 45%", "motion": "stretches S–O antisymmetrically"}, {"frequency_cm-1": 1131, "symmetry": "Ag", "relative_intensity": null, "raman_active": true, "kinetic_energy": "O 53%, S 45%", "motion": "stretches S–O antisymmetrically"}, {"frequency_cm-1": 1135, "symmetry": "Bu (⊥ b)", "relative_intensity": 40, "raman_active": false, "kinetic_energy": "O 54%, S 45%", "motion": "stretches S–O antisymmetrically"}, {"frequency_cm-1": 1149, "symmetry": "Au (∥ b)", "relative_intensity": 4, "raman_active": false, "kinetic_energy": "O 54%, S 45%", "motion": "stretches S–O antisymmetrically"}, {"frequency_cm-1": 1158, "symmetry": "Bg", "relative_intensity": null, "raman_active": true, "kinetic_energy": "O 54%, S 44%", "motion": "stretches S–O antisymmetrically"}, {"frequency_cm-1": 1651, "symmetry": "Ag", "relative_intensity": null, "raman_active": true, "kinetic_energy": "H 94%", "motion": "bends H₂O groups"}, {"frequency_cm-1": 1653, "symmetry": "Au (∥ b)", "relative_intensity": 0, "raman_active": false, "kinetic_energy": "H 94%", "motion": "bends H₂O groups"}, {"frequency_cm-1": 1654, "symmetry": "Bu (⊥ b)", "relative_intensity": 4, "raman_active": false, "kinetic_energy": "H 94%", "motion": "bends H₂O groups"}, {"frequency_cm-1": 1657, "symmetry": "Bg", "relative_intensity": null, "raman_active": true, "kinetic_energy": "H 94%", "motion": "bends H₂O groups"}, {"frequency_cm-1": 1675, "symmetry": "Au (∥ b)", "relative_intensity": 4, "raman_active": false, "kinetic_energy": "H 94%", "motion": "bends H₂O groups"}, {"frequency_cm-1": 1675, "symmetry": "Bg", "relative_intensity": null, "raman_active": true, "kinetic_energy": "H 94%", "motion": "bends H₂O groups"}, {"frequency_cm-1": 1677, "symmetry": "Bu (⊥ b)", "relative_intensity": 4, "raman_active": false, "kinetic_energy": "H 94%", "motion": "bends H₂O groups"}, {"frequency_cm-1": 1680, "symmetry": "Ag", "relative_intensity": null, "raman_active": true, "kinetic_energy": "H 94%", "motion": "bends H₂O groups"}, {"frequency_cm-1": 1687, "symmetry": "Ag", "relative_intensity": null, "raman_active": true, "kinetic_energy": "H 94%", "motion": "bends H₂O groups"}, {"frequency_cm-1": 1689, "symmetry": "Bu (⊥ b)", "relative_intensity": 3, "raman_active": false, "kinetic_energy": "H 94%", "motion": "bends H₂O groups"}, {"frequency_cm-1": 1692, "symmetry": "Au (∥ b)", "relative_intensity": 0, "raman_active": false, "kinetic_energy": "H 93%", "motion": "bends H₂O groups"}, {"frequency_cm-1": 1694, "symmetry": "Bg", "relative_intensity": null, "raman_active": true, "kinetic_energy": "H 94%", "motion": "bends H₂O groups"}, {"frequency_cm-1": 3298, "symmetry": "Bu (⊥ b)", "relative_intensity": 100, "raman_active": false, "kinetic_energy": "H 94%", "motion": "stretches O–H"}, {"frequency_cm-1": 3298, "symmetry": "Ag", "relative_intensity": null, "raman_active": true, "kinetic_energy": "H 94%", "motion": "stretches O–H"}, {"frequency_cm-1": 3302, "symmetry": "Au (∥ b)", "relative_intensity": 0, "raman_active": false, "kinetic_energy": "H 94%", "motion": "stretches O–H"}, {"frequency_cm-1": 3308, "symmetry": "Bg", "relative_intensity": null, "raman_active": true, "kinetic_energy": "H 94%", "motion": "stretches O–H"}, {"frequency_cm-1": 3356, "symmetry": "Bu (⊥ b)", "relative_intensity": 27, "raman_active": false, "kinetic_energy": "H 93%", "motion": "stretches O–H"}, {"frequency_cm-1": 3359, "symmetry": "Au (∥ b)", "relative_intensity": 46, "raman_active": false, "kinetic_energy": "H 95%", "motion": "stretches O–H"}, {"frequency_cm-1": 3360, "symmetry": "Ag", "relative_intensity": null, "raman_active": true, "kinetic_energy": "H 93%", "motion": "stretches O–H"}, {"frequency_cm-1": 3364, "symmetry": "Bg", "relative_intensity": null, "raman_active": true, "kinetic_energy": "H 94%", "motion": "stretches O–H"}, {"frequency_cm-1": 3388, "symmetry": "Ag", "relative_intensity": null, "raman_active": true, "kinetic_energy": "H 95%", "motion": "stretches O–H"}, {"frequency_cm-1": 3392, "symmetry": "Au (∥ b)", "relative_intensity": 42, "raman_active": false, "kinetic_energy": "H 94%", "motion": "stretches O–H"}, {"frequency_cm-1": 3392, "symmetry": "Bg", "relative_intensity": null, "raman_active": true, "kinetic_energy": "H 94%", "motion": "stretches O–H"}, {"frequency_cm-1": 3394, "symmetry": "Bu (⊥ b)", "relative_intensity": 3, "raman_active": false, "kinetic_energy": "H 94%", "motion": "stretches O–H"}, {"frequency_cm-1": 3394, "symmetry": "Ag", "relative_intensity": null, "raman_active": true, "kinetic_energy": "H 94%", "motion": "stretches O–H"}, {"frequency_cm-1": 3396, "symmetry": "Bu (⊥ b)", "relative_intensity": 63, "raman_active": false, "kinetic_energy": "H 95%", "motion": "stretches O–H"}, {"frequency_cm-1": 3401, "symmetry": "Au (∥ b)", "relative_intensity": 44, "raman_active": false, "kinetic_energy": "H 94%", "motion": "stretches O–H"}, {"frequency_cm-1": 3443, "symmetry": "Bg", "relative_intensity": null, "raman_active": true, "kinetic_energy": "H 95%", "motion": "stretches O–H"}, {"frequency_cm-1": 3452, "symmetry": "Bu (⊥ b)", "relative_intensity": 57, "raman_active": false, "kinetic_energy": "H 95%", "motion": "stretches O–H"}, {"frequency_cm-1": 3457, "symmetry": "Ag", "relative_intensity": null, "raman_active": true, "kinetic_energy": "H 94%", "motion": "stretches O–H"}, {"frequency_cm-1": 3461, "symmetry": "Au (∥ b)", "relative_intensity": 10, "raman_active": false, "kinetic_energy": "H 93%", "motion": "stretches O–H"}, {"frequency_cm-1": 3466, "symmetry": "Bg", "relative_intensity": null, "raman_active": true, "kinetic_energy": "H 92%", "motion": "stretches O–H antisymmetrically"}, {"frequency_cm-1": 3490, "symmetry": "Bu (⊥ b)", "relative_intensity": 72, "raman_active": false, "kinetic_energy": "H 94%", "motion": "stretches O–H"}, {"frequency_cm-1": 3495, "symmetry": "Au (∥ b)", "relative_intensity": 1, "raman_active": false, "kinetic_energy": "H 94%", "motion": "stretches O–H"}, {"frequency_cm-1": 3496, "symmetry": "Ag", "relative_intensity": null, "raman_active": true, "kinetic_energy": "H 94%", "motion": "stretches O–H"}, {"frequency_cm-1": 3503, "symmetry": "Bg", "relative_intensity": null, "raman_active": true, "kinetic_energy": "H 94%", "motion": "stretches O–H"}]}, "structure": {"cell": {"a": 6.131, "b": 12.131, "c": 9.009, "beta": 104.36}, "sites": [["K", "4e", 0.3408, 0.1582, 0.6329], ["Mg", "2a", 0, 0, 0], ["H", "4e", 0.0048, 0.6914, 0.6426], ["H", "4e", 0.0751, 0.6014, 0.7694], ["H", "4e", 0.0906, 0.1235, 0.2519], ["H", "4e", 0.3217, 0.0859, 0.2218], ["H", "4e", 0.3362, 0.6453, 0.5261], ["H", "4e", 0.342, 0.5605, 0.3959], ["S", "4e", 0.2791, 0.6337, 0.088], ["O", "4e", 0.0289, 0.1157, 0.8314], ["O", "4e", 0.0554, 0.6708, 0.1058], ["O", "4e", 0.1676, 0.1086, 0.1711], ["O", "4e", 0.2536, 0.5757, 0.9407], ["O", "4e", 0.296, 0.5694, 0.4918], ["O", "4e", 0.3841, 0.5573, 0.2146], ["O", "4e", 0.4305, 0.7303, 0.0951]], "relaxed_in": "r²SCAN", "starting_structure": "a measured one from the Crystallography Open Database"}, "ground_state": {"method": "r²SCAN", "program": "dft", "energy_above_hull_meV_per_atom": 0, "magnetic_order": "none"}, "notes_on_the_results": {"notes": ["The Born charges, as means over directions and each element's atoms, are 1.18 for K, 2.02 for Mg, 0.62 for H, 3.31 for S and −1.32 for O. A line's dipole needn't follow from the mean Born charges, since their principal values run from 0.28 to 1.33 for H and from −2.43 to −0.84 for O."]}, "run_times": {"this_property": ["r²SCAN DFPT Γ-point phonons, permittivity and Born charges with their ground state (62 atoms, 20 k-points, further k-points of its own for the field's response): 6.5 min on 16 vCPUs (Intel Xeon)."]}}